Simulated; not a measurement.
{"formula": "Ba3Nb2O2(PO4)4", "space_group": "P-1", "property": "point defect", "of": {"defect": "C on O's site", "site": ["O", "2i", 0.0462, 0.1871, 0.2169]}, "method": {"name": "r²SCAN supercell at one k-point, searched from several starting structures in PBEsol, relaxed in VASP, given its energies by single points in our DFT code, corrected for its size, and set against HSE06's band edges", "program": "VASP 6.6.1 for the supercells' structures, with our DFT code for their energies, our DFT code for the band edges and the permittivity, and pydefect 0.10.1 for the correction", "known_error": "Twenty-four acceptors' levels were 0.26 eV from measured ones on average, and mostly too deep; formation energies were 0.5 eV off for Schottky and Frenkel pairs, nearly all in halides, and a like calculation of neutral oxygen vacancies was 0.8 eV off. All those tests but the oxygen vacancies' had VASP's energies for the supercells, and not our DFT code's. The cells weren't relaxed again in our DFT code, which would usually change the energies only slightly. A capture's relaxation and emission peak are more sensitive to that."}, "notes": ["The remaining notes are on the crystal's structure and ground state.", "In a wide-gap oxide of Ti, V, Nb, Ta, Mo or W, the gap in r²SCAN is typically 0 to 15% below the measured edge of absorption, by our tests."], "caution": "Some of these results are doubtful; see the notes after them.", "values": {"host_band_gap_eV": 4.89, "stable_charges": [4, 2, 1, -1, -2], "further_charges_may_be_stable": true, "transition_levels": [{"charges": "+4/+2", "above_valence_band_eV": 2.21, "below_conduction_band_eV": 2.69}, {"charges": "+2/+1", "above_valence_band_eV": 2.83, "below_conduction_band_eV": 2.07}, {"charges": "+1/-1", "above_valence_band_eV": 3.27, "below_conduction_band_eV": 1.63}, {"charges": "-1/-2", "above_valence_band_eV": 3.8, "below_conduction_band_eV": 1.09}], "formation_energy_with_fermi_level_at_valence_band_top_eV": {"+4": -5.92, "+3": -3.5, "+2": null, "+1": null, "0": 4.63, "-1": 7.86, "-2": 11.66}, "formation_energy_with_fermi_level_in_mid_gap_eV": 3.39, "growth_for_these_energies": {"favours_the_defect": "most", "chemical_potentials_from_elements_at_0_K_eV": {"C": 0.0, "O": -3.35}, "in_equilibrium_with": ["elemental C", "solid Ba₂P₂O₇ from the Materials Project", "solid NbP from the Materials Project", "solid BaNb₂O₆ from the Materials Project"]}, "unpaired_electrons": {"+4": 0, "+2": null, "+1": null, "-1": 1, "-2": 0}}, "structure": {"cell": {"a": 4.943, "b": 8.986, "c": 9.564, "alpha": 87.42, "beta": 79.97, "gamma": 78.92}, "sites": [["Ba", "1a", 0, 0, 0], ["Ba", "2i", 0.5056, 0.7706, 0.4067], ["Nb", "2i", 0.2339, 0.6162, 0.7714], ["P", "2i", 0.2034, 0.6306, 0.1396], ["P", "2i", 0.3188, 0.1232, 0.2793], ["O", "2i", 0.034, 0.7525, 0.2406], ["O", "2i", 0.0462, 0.1871, 0.2169], ["O", "2i", 0.0652, 0.4902, 0.1396], ["O", "2i", 0.249, 0.0676, 0.4304], ["O", "2i", 0.232, 0.5691, 0.5956], ["O", "2i", 0.2558, 0.6919, 0.9878], ["O", "2i", 0.4677, 0.2608, 0.2865], ["O", "2i", 0.4881, 0.5718, 0.1913], ["O", "2i", 0.4935, 0.0011, 0.1797]], "relaxed_in": "r²SCAN", "starting_structure": "a measured one from the Crystallography Open Database"}, "ground_state": {"method": "r²SCAN", "program": "our DFT code", "energy_above_hull_meV_per_atom": 0, "magnetic_order": "none"}, "notes_on_the_results": {"notes": ["Charges from +4 to −2 were calculated, in a supercell of 81 atoms whose images lie 11.1 Å apart. There, at one mean-value k-point, away from Γ, VASP relaxed 28 defect structures with PBEsol, and then, with r²SCAN, the best at each charge that the defect held. A relaxation stops, often at its first step in the second functional, once it is predicted to gain under 4 meV more in the first or 8 meV in the second, and that gain is counted. One that runs out of steps may have up to 50 meV left. The size correction (after Kumagai and Oba) uses a static permittivity of 8.2 to 12.4 by axis. Of three sites it is on the one that is lowest at a charge of −2, by 0.25 and 0.83 eV in PBEsol. Its other charges were started only there, and on another site its levels may differ. Of the nine sites that O has, only three were calculated.", "Aligned by the mean electrostatic potential, HSE06's valence-band top lies 0.80 eV below r²SCAN's, and its conduction-band bottom 0.44 eV above r²SCAN's, whose gap is 3.66 eV with the supercell's settings. Unless it is said below, a deep level stays put while those edges move, so its depth changes by that edge's shift.", "The formation energies and levels are from single points in our DFT code with r²SCAN, at the same k-point, on the structures that VASP relaxed: the perfect cell's and the defect's at charges of +4, +3, +2, +1, 0, −1 and −2. The elements' energies are our DFT code's too, as the chemical potentials are. The structures, the spins, the orbitals that decide which states count and the relaxation that follows a capture are VASP's. So are r²SCAN's own gap and band edges above, and the energy by which the perfect crystal traps a carrier, which therefore compares only roughly with the energies here.", "The level (+4/+2) takes more than one electron at once (negative U), and there the charge +3 lies 0.20 eV higher. The level (+1/−1) takes more than one electron at once, but there the charge 0 lies 0.04 eV higher, so near that a negative U isn't shown.", "At a charge of −2, it has 1 P at 1.66 Å and 1 Nb at 1.88 Å, where O had 1 P at 1.57 Å and 1 Nb at 2.02 Å, and lies 0.5 Å off the site. At a charge of −1, with one unpaired electron and 58% of the atoms' spin on one C, it has 1 P at 1.69 Å and 1 Nb at 1.98 Å, where O had 1 P at 1.57 Å and 1 Nb at 2.02 Å, and lies 0.4 Å off the site. At a charge of +1, with one unpaired electron and 83% of the atoms' spin on one Nb, one C and one O, it has 1 O at 1.30 Å and 1 Nb at 1.98 Å, where O had 1 P at 1.57 Å and 1 Nb at 2.02 Å (of which 1 P is now 1.77 Å away), and lies 1.1 Å off the site, and 2 O atoms have moved 0.6 to 0.8 Å off their sites. At a charge of +2, it has 1 O at 1.22 Å and 1 Nb at 2.14 Å, where O had 1 P at 1.57 Å and 1 Nb at 2.02 Å (of which 1 P is now 1.84 Å away), and lies 1.6 Å off the site, and one O atom has moved 1.4 Å towards the defect's site. At a charge of +4, it has 2 O at 1.21 to 1.36 Å, where O had 1 P at 1.57 Å and 1 Nb at 2.02 Å (of which 1 Nb is now 3.45 Å away and 1 P is now 1.83 Å away), and lies 2.5 Å off the site, and 2 O atoms have moved 2.7 to 3.1 Å off their sites.", "At a charge of +4 at least one starting structure didn't settle, or rearranged the whole cell, and is left out.", "O₂ is taken as no richer than at 1000 K and 1 bar, and all else is at 0 K. With the Fermi level near enough to the valence-band top its energy is below zero, so it would form until it had pushed the Fermi level back.", "The size correction reaches 2.6 eV, so the energy at a charge of +4 is less sure. By this method, the last electron at a charge of −2 is bound hardly more deeply, if at all, than one that traps itself in the perfect crystal, which gains 0.99 eV with its self-interaction avoided. So it may belong or pass to the host, and that charge may not be stable. No charge more positive than +4 was calculated, though it may reach one, so a level may be missing, and the formation energy too high. At a charge of +4 it has moved so far that it is really an interstitial beside a vacancy. Only the nearest neighbours are listed, so longer bonds may be left out. In such a compound of Nb, HSE06's gap may be too wide as well as too narrow, and the levels' depths err with it. The edges' error also passes into the formation energies of charged states, and of those with a shallow or localised carrier.", "With two or more holes, this defect may have a lower structure than the search found, since the atoms around it can then bond or move in more ways than were tried. So the values that this is likeliest to change aren't given, and the others are for the structures that were found."]}, "run_times": {"this_property": ["Our DFT code, r²SCAN single point, 9 runs: from 17 s (27 atoms, 24 k-points) to 2.0 min (81 atoms, 1 k-point, charged cell) on 4 vCPUs, summing to 8.6 min.", "Our DFT code, HSE06 single point with band energies (27 atoms, 16 k-points, bands at 1 k-point): 2.6 min on 16 vCPUs (AMD EPYC).", "Our DFT code, r²SCAN single point with band energies (27 atoms, 54 k-points, bands at 4 k-points): 11 s on 16 vCPUs (AMD EPYC).", "Our DFT code, r²SCAN DFPT Γ-point phonons, permittivity and Born charges with their ground state (27 atoms, 24 k-points, further k-points of its own for the field's response): 68 s on 16 vCPUs (AMD EPYC).", "pydefect, finite-size charge corrections, 35 runs: 2 to 3 s each on 4 vCPUs, summing to 80 s.", "Its runs, timed or not, include those on the perfect crystal, and any on an element, but not those behind its hull of competing phases."]}}